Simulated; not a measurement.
{"formula": "Ca2Ni6SiP", "space_group": "R-3m", "property": "optical response and colour of a metal", "method": {"name": "r²SCAN", "program": "dft", "known_error": "In our tests on 21 metals, its reflectance near 633 nm missed the measured one by 4 percentage points in the median, but by 19 to 28 in copper, TiN and AuAl₂, and in an earlier test by 38 in VN."}, "notes": ["The spectrum is that of independent particles, without local fields or spin–orbit coupling. The free electrons' damping isn't calculated, but taken as 0.1 eV. The transitions between bands are smeared by 0.1 eV, and their lifetimes, which would smooth peaks and dips, are left out.", "A reflectance is a flat surface's at normal incidence, and the colour is that of its mirror reflection in daylight. They and ε are means over polarisations. The film is free-standing and has that mean ε, and the sunlight is AM1.5G. The sphere is far smaller than the wavelength, and a value for a range is a mean over photon energy.", "The lowest plasmon is taken as the first energy at which ε₁ rises through zero with an ε₂ under 2, or under 5 if that zero is sharp. The strongest peak of energy loss can lie far higher. Over 8 eV ε₁ often grazes zero, so the plasmon can be many eV wide, and another zero could have counted. Its energy hasn't been tested against measurement."], "structure": {"cell": {"a": 5.917, "c": 15.097}, "sites": [["Ca", "6c", 0, 0, 0.2914], ["Ni", "18h", 0.1346, 0.8654, 0.1193], ["Si", "3a", 0, 0, 0], ["P", "3b", 0, 0, 0.5]], "relaxed_in": "r²SCAN", "starting_structure": "a calculated one from the Alexandria database"}, "values": {"unscreened_plasma_energy_of_free_electrons_eV": 3.14, "least_unscreened_plasma_energy_over_polarisations_eV": 2.06, "polarisation_of_plasmon_and_onset": "across c", "lowest_plasmon_eV": 12.49, "interband_onset_eV": null, "reflectance_percent": {"450 nm": 53, "550 nm": 58, "633 nm": 61, "650 nm": 61}, "permittivity_at_633_nm": {"ε1": -7.0, "ε2": 18}, "interband_ε2": {"0.5 eV": 64, "0.75 eV": 28, "1 eV": 30, "1.25 eV": 27, "1.5 eV": 25, "2 eV": 17, "3 eV": 7.3, "5 eV": 5.1}, "plasmonic_quality_−ε1/ε2_at_633_nm": 0.4, "colour_CIELAB": {"L*": 81, "a*": -1, "b*": 5, "C*": 5}, "sunlight_absorbed_by_an_opaque_piece_percent": 40, "daylight_through_a_10_nm_film_percent": 29, "width_of_hyperbolic_range_eV": 0.0, "absorption_of_a_small_sphere_in_water_um2_per_um3": {"400 to 700 nm": 25, "700 to 1350 nm": 5.2}, "mean_interband_ε2_from_800_to_2500_nm": 31}, "ground_state": {"method": "r²SCAN", "program": "dft", "energy_above_hull_meV_per_atom": 90, "magnetic_order": "none"}, "notes_on_the_results": {"notes": ["The free electrons' plasma energy is 3.14 eV (3.6 across c and 2.1 along c). The plasmon is given for light polarised across c, where the crystal conducts best. That polarisation's ε₁ first rises through zero at 3.93 eV, but with an ε₂ of 3.9 that is too damped to count as a plasmon. With such a loss a zero counts only if its width is under a fifth of its energy, and this one's width is 1.44 eV. The lowest zero that is sharp, or has little loss, is the plasmon at 12.49 eV.", "Up to 8 eV, the mean ε₂ of the transitions between bands has a local peak of 6.3 at 6.6 eV. For light polarised across c, the ε₂ of the transitions between bands is already over 1 at 0.3 eV, the lowest energy that is looked at, so no onset is given. A clear window, in which it stays under 1 just above the plasmon, is looked for only where the plasmon lies under 5 eV.", "At 633 nm, depending on the polarisation, it reflects 59% across c and 64% along c, a contrast of 6 points by the unrounded values.", "Between 0.5 and 5 eV, a small sphere of it in water absorbs with its most prominent peak at 3.68 eV, where its cross-section for each volume is 70 μm² per μm³ and ε is −2.2 + 4.6i for the polarisation that absorbs most. The sphere's plasmon needs ε₁ near −3.5 and a small ε₂.", "From 0.58 eV to 1.72 eV, ε₁ is negative for one polarisation and positive for another, and that is the widest of several such stretches. But to count as hyperbolic it has to be larger in size than ε₂ in both, and no such range is 0.05 eV wide. Within that stretch it comes nearest at 0.73 eV, where ε is −32 + 38i across c and 15 + 17i along c."]}, "run_times": {"this_property": ["r²SCAN single point with independent-particle optics (10 atoms, 432 k-points, 157 bands, k·p interpolation between the k-points): 2.0 min on 4 vCPUs (Intel Xeon)."]}}